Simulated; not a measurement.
{"formula": "Ba3PtAl10O20", "space_group": "C2/m", "property": "dielectric response", "method": {"name": "r²SCAN perturbation theory, at 0 K", "program": "dft", "known_error": "In our tests against measurements, in r²SCAN, electronic permittivities under 5, in transition metals' compounds, were typically 10% off (4 crystals), and static ones under 20 were 4% off (85, mostly measured at room temperature)."}, "notes": ["The indices and the reflectance, at normal incidence, hold well below the gap and above the vibrations, and the polarisability is by Clausius and Mossotti's relation. A single permittivity is a mean over directions, and the single index and the reflectance follow from the mean electronic permittivity. The principal indices are listed lowest first, and the birefringence is their spread.", "Tensors have x along a and y in the plane of a and b, and a Born tensor is that of the atom at its site's listed position, with a row for each direction of the field. An element's sites are numbered in the structure's order.", "The listed frequencies are harmonic, at Γ and transverse, with each degenerate set given once. Stability away from Γ wasn't calculated.", "The values leave out spin–orbit coupling.", "The remaining notes are on the crystal's structure and ground state.", "In our tests on compounds of Rh, Ir, Pd, Pt or Au with oxygen or a halogen, the gap in r²SCAN was typically 30 to 50% narrower than HSE06's, which may itself be too wide."], "structure": {"cell": {"a": 15.602, "b": 11.342, "c": 5.053, "beta": 108.05}, "sites": [["Ba", "2a", 0, 0, 0], ["Ba", "4i", 0.2771, 0, 0.2565], ["Pt", "2b", 0, 0.5, 0], ["Al", "4h", 0, 0.3642, 0.5], ["Al", "8j", 0.1358, 0.2862, 0.1639], ["Al", "8j", 0.1471, 0.1399, 0.6602], ["O", "4i", 0.1068, 0, 0.5323], ["O", "4i", 0.4361, 0, 0.5933], ["O", "8j", 0.0702, 0.3741, 0.8804], ["O", "8j", 0.0856, 0.2549, 0.4328], ["O", "8j", 0.1382, 0.1515, 0.9976], ["O", "8j", 0.2385, 0.3562, 0.3082]], "relaxed_in": "r²SCAN", "starting_structure": "a guess, made by putting other elements into another crystal's structure, and relaxing or resizing it with learned potentials"}, "values": {"static_permittivity": 9.91, "electronic_permittivity": 3.19, "ionic_permittivity": 6.72, "refractive_index": 1.79, "principal_refractive_indices": [1.769, 1.774, 1.816], "birefringence": 0.047, "reflectance_below_the_gap": 0.08, "electronic_polarisability_Å3_per_formula_unit": 42.8, "static_permittivity_tensor": [[9.67, 0, -2.16], [0, 9.57, 0], [-2.16, 0, 10.5]], "electronic_permittivity_tensor": [[3.13, 0, -0.03], [0, 3.15, 0], [-0.03, 0, 3.29]], "born_charges_e": [{"site": "Ba1", "mean": 2.76, "tensor": [[2.94, 0, 0.2], [0, 2.58, 0], [0.25, 0, 2.74]]}, {"site": "Ba2", "mean": 2.75, "tensor": [[3.0, 0, 0.19], [0, 2.33, 0], [0.33, 0, 2.93]]}, {"site": "Pt", "mean": 2.45, "tensor": [[2.02, 0, -0.43], [0, 2.45, 0], [-0.67, 0, 2.88]]}, {"site": "Al1", "mean": 2.93, "tensor": [[2.63, 0, -0.6], [0, 2.79, 0], [-0.5, 0, 3.36]]}, {"site": "Al2", "mean": 2.66, "tensor": [[2.62, -0.24, 0.34], [-0.29, 2.83, -0.3], [0.07, -0.06, 2.53]]}, {"site": "Al3", "mean": 2.66, "tensor": [[2.59, -0.14, -0.07], [-0.18, 2.77, -0.07], [-0.04, -0.05, 2.63]]}, {"site": "O1", "mean": -1.95, "tensor": [[-1.58, 0, -0.13], [0, -2.31, 0], [-0.12, 0, -1.96]]}, {"site": "O2", "mean": -1.81, "tensor": [[-1.44, 0, -0.25], [0, -1.26, 0], [-0.18, 0, -2.73]]}, {"site": "O3", "mean": -1.72, "tensor": [[-1.68, 0.67, -0.02], [0.69, -1.77, 0.01], [0.13, -0.04, -1.72]]}, {"site": "O4", "mean": -1.92, "tensor": [[-1.87, 0.4, 0.25], [0.46, -2.01, 0.26], [0.15, 0.34, -1.88]]}, {"site": "O5", "mean": -2.02, "tensor": [[-1.82, 0.24, 0.14], [0.15, -2.2, -0.16], [0.15, -0.16, -2.04]]}, {"site": "O6", "mean": -1.92, "tensor": [[-2.39, -0.15, -0.19], [-0.02, -1.64, -0.06], [-0.12, -0.11, -1.74]]}], "infrared_active_frequencies_cm-1": [67, 78, 81, 98, 101, 129, 143, 146, 164, 170, 198, 202, 238, 247, 267, 274, 298, 305, 325, 336, 348, 359, 362, 371, 376, 383, 403, 431, 450, 456, 491, 506, 532, 539, 571, 578, 593, 600, 629, 642, 682, 698, 705, 723, 759, 767, 823, 834, 846, 936, 939], "permittivity_that_each_adds": [0.01, 0.92, 0.84, 0.99, 0.08, 0.27, 0.13, 0.44, 0.01, 0.14, 0.01, 0.05, 0.0, 0.07, 0.01, 0.03, 0.1, 0.1, 0.06, 0.24, 0.06, 0.05, 0.11, 0.01, 0.01, 0.21, 0.0, 0.08, 0.01, 0.01, 0.24, 0.07, 0.08, 0.01, 0.15, 0.0, 0.15, 0.19, 0.03, 0.17, 0.06, 0.01, 0.05, 0.07, 0.08, 0.06, 0.08, 0.01, 0.06, 0.08, 0.0], "other_optical_frequencies_cm-1": [71, 79, 120, 154, 172, 178, 181, 195, 209, 216, 228, 241, 273, 277, 282, 299, 331, 348, 353, 355, 377, 394, 405, 420, 437, 438, 488, 518, 524, 527, 553, 595, 604, 631, 637, 660, 664, 682, 693, 711, 722, 768, 806, 815, 833, 851, 892, 912], "highest_polar_longitudinal_frequency_cm-1": 986}, "ground_state": {"method": "r²SCAN", "program": "dft", "energy_above_hull_meV_per_atom": 0, "magnetic_order": "none"}, "notes_on_the_results": {"notes": ["Of the 6.72 that the ions add to the mean permittivity, 0.99 comes from the vibration at 98 cm⁻¹ (kinetic energy 61% Ba, 18% O and 13% Pt), 0.92 from that at 78 cm⁻¹ (85% Ba) and 0.84 from that at 81 cm⁻¹ (74% Ba and 13% Pt). The polar vibrations' mean frequency, weighted by what each adds and taken over inverse squares, is 121 cm⁻¹.", "The lowest optical vibration's kinetic energy is 83% Ba, and the highest one's 77% O and 23% Al.", "The structure's symmetry forbids piezoelectricity."]}, "run_times": {"this_property": ["r²SCAN DFPT Γ-point phonons, permittivity and Born charges with their ground state (34 atoms, 24 k-points, further k-points of its own for the field's response): 2.4 min on 16 vCPUs (Intel Xeon)."]}}